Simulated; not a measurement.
{"formula": "LiSiBS4", "space_group": "I-4", "property": "relaxed structure and formation energy", "method": {"name": "r²SCAN", "program": "dft", "known_error": "On compounds other than oxides and halides in our tests, it missed measured formation enthalpies by 0.06 eV per atom and volumes by 1.6% on average. Its competing phases and elements may have used any of our builds. Put on one zero, their energies agreed within 0.13 meV per atom in nine of ten, but about one magnetic run in fifty ended in another state."}, "notes": ["A learned potential took the relaxation's first steps, and DFT finished it. No distortion of lower symmetry was looked for, except any that an order of spins or orbitals brings, so the crystal may be unstable against one.", "The hull is built from a list of measured and predicted phases of these elements, in the same method. Most of those were relaxed by a learned potential and then loosely by DFT, which in a few left the potential's cell as it was.", "Our list of phases has no other structure of this formula, so none was compared.", "The gap in r²SCAN is typically 20 to 30% too narrow, by our tests."], "structure": {"cell": {"a": 5.495, "c": 8.503}, "sites": [["Li", "2a", 0, 0, 0], ["Si", "2b", 0, 0, 0.5], ["B", "2c", 0, 0.5, 0.25], ["S", "8g", 0.194, 0.2639, 0.3636]], "relaxed_in": "r²SCAN", "before_relaxation": {"source": "a calculated one from the Open Quantum Materials Database", "space_group": "I-4", "cell": {"a": 5.504, "c": 8.562}, "sites": [["Li", "2a", 0, 0, 0], ["Si", "2b", 0, 0, 0.5], ["B", "2c", 0, 0.5, 0.25], ["S", "8g", 0.195, 0.2643, 0.3626]]}}, "values": {"formation_energy_eV_per_atom": -0.841, "energy_above_hull_meV_per_atom": 18, "cohesive_energy_eV_per_atom": 4.31, "band_gap_eV": 3.46, "gap_is_direct": true, "least_direct_gap_eV": 3.46, "density_g_per_cm3": 2.25, "volume_Å3_per_atom": 18.34, "magnetic_order": "none", "dimensions_of_bonding": 3, "is_polar": false, "nearest_neighbours_Å": {"B–S": 1.94, "Si–S": 2.14, "Li–S": 2.42}, "neighbours": {"Li": "4 S at 2.42 Å [LiS₄ tetrahedron, angles 103 to 123°]", "Si": "4 S at 2.14 Å [SiS₄ tetrahedron, angles 107 to 114°]", "B": "4 S at 1.94 Å", "S": "1 B at 1.94 Å, 1 Si at 2.14 Å (B–S–Si 117°) and 1 Li at 2.42 Å"}, "shortest_distances_of_other_pairs_Å": {"Li–Si": 3.89}, "lowest_mixture_of_other_formulas": [{"formula": "Li5B7S13", "space_group": "Cc", "share_of_atoms": 0.51, "formation_energy_eV_per_atom": -0.849, "structure_is_from": "the Materials Project"}, {"formula": "SiS2", "space_group": "Ibam", "share_of_atoms": 0.367, "formation_energy_eV_per_atom": -0.759, "structure_is_from": "the Materials Project"}, {"formula": "Li2SiS3", "space_group": "Cmc2_1", "share_of_atoms": 0.122, "formation_energy_eV_per_atom": -1.208, "structure_is_from": "the Materials Project"}], "energy_above_that_mixture_meV_per_atom": 18}, "notes_on_the_results": {"notes": ["Through its 4 S, Li shares corners with 4 Si and 4 B. Through its 4 S, Si shares corners with 4 Li and 4 B. Through its 4 S, B shares corners with 4 Li and 4 Si.", "The formation energy is relative to bcc Li, diamond Si, α-rhombohedral B and orthorhombic S₈.", "No moments survive from a start with parallel spins.", "The band gap is direct, at Γ."]}, "run_times": {"relaxation_and_ground_state": ["The learned potential PET-MAD, first guess at the structure, which DFT may not use (7 atoms): 12 s on 4 vCPUs (Intel Xeon).", "r²SCAN single point, 2 runs (7 atoms): 7 s (75 k-points, spin-polarised) and 8 s (300 k-points) on 4 vCPUs (Intel Xeon).", "r²SCAN relaxation (7 atoms, 75 k-points, 4 steps): 7 s on 4 vCPUs (Intel Xeon).", "r²SCAN single point with band energies, 2 runs (7 atoms, 75 k-points): 5 s (bands at 3 k-points) and 12 s (bands at 80 k-points) on 4 vCPUs (Intel Xeon).", "Together these used 3.4 vCPU-minutes."]}}